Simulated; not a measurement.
{"formula": "Sr2TiIrO6", "space_group": "Fm-3m", "property": "plasma frequency and Fermi velocity", "method": {"name": "r²SCAN", "program": "The DFT code and BoltzTraP2 26.3.1", "known_error": "In our tests on 28 metals, its plasma frequencies missed the measured ones by 13% in the median and were mostly too high, most of all in the magnets Fe and FeSn, at 1.7 and 2.6 times the measured."}, "notes": ["BoltzTraP2 interpolated the bands from 413 irreducible k-points. The sums over the Fermi surface are at 300 K, without spin–orbit coupling. The plasma frequency is Drude's, unscreened. All electrons are taken to have one mean free path λ, which isn't calculated. Correlations that make electrons heavier are left out.", "These are the figures of the magnetic order that is given, and can change much with that order.", "The remaining notes are on the crystal's structure and ground state.", "Without a U, r²SCAN can turn an insulating oxide or halide with moments into a metal.", "r²SCAN can give a metal moments that are too large, or that the real one lacks, and can choose the wrong order."], "caution": "The crystal's structure or ground state is in some doubt; see the notes after the results.", "structure": {"cell": {"a": 7.847}, "sites": [["Sr", "8c", 0.25, 0.25, 0.25], ["Ti", "4a", 0, 0, 0], ["Ir", "4b", 0.5, 0.5, 0.5], ["O", "24e", 0.2475, 0, 0]], "relaxed_in": "r²SCAN", "starting_structure": "a calculated one from the Alexandria database"}, "values": {"plasma_frequency_eV": 2.38, "rms_fermi_velocity_1e5_m_per_s": 3.21, "resistivity_times_mean_free_path_1e-16_ohm_m2": 28.8, "spin_polarisation_of_current_percent": -100}, "ground_state": {"method": "r²SCAN", "program": "dft", "energy_above_hull_meV_per_atom": 0, "magnetic_order": "ferromagnetic"}, "notes_on_the_results": {"notes": ["The mean plasma frequency is 0.11 eV for the majority spin and 2.38 eV for the minority spin, which add in squares. In these sums the two spins have 0.01 and 0.25 states per eV and atom, with root-mean-square velocities of 0.89 and 3.26 × 10⁵ m/s. With one relaxation time, the current's spin polarisation is 100%, in favour of the minority spin.", "The remaining notes are on the crystal's structure and ground state.", "The Ir ions lie on a symmetry axis and, by a rough count from the net moment, may have their d level partly filled. Uniform strains that split it led to no clearly lower state, but no run started from a Jahn–Teller distortion that alternates from ion to ion. So r²SCAN could have missed a gap that needs such a distortion, or an order of the orbitals or charges.", "The moments vanish in a run with spin–orbit coupling, so the magnetic order that is given may exist only without it."]}, "run_times": {"this_property": ["r²SCAN single point with band energies, 7 runs (10 atoms, 1,024 k-points, spin-polarised): from 6 s (bands at 35 k-points) to 25 s (bands at 320 k-points) on 16 vCPUs, summing to 1.8 min.", "BoltzTraP2, band interpolation and Boltzmann transport, 4 runs (10 atoms, 5 bands): from 3 s (35 irreducible k-points) to 5 s (413 irreducible k-points) on 4 vCPUs (AMD EPYC), summing to 14 s.", "Together these used 30 vCPU-minutes."]}}